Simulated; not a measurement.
{"formula": "AgMg2SnSe4", "space_group": "I-42m", "property": "band gap", "method": {"name": "HSE06, without phonons or spin–orbit coupling", "program": "dft", "known_error": "In our tests HSE06 left no gap in two magnets that are measured to have one of about 1 eV or more."}, "notes": ["The calculation keeps the crystal's symmetry, so it could miss a gap that needs orbitals or charges to order, or atoms to pair."], "caution": "The crystal's structure or ground state is in some doubt; see the notes after the results.", "structure": {"cell": {"a": 6.078, "c": 12.046}, "sites": [["Ag", "2a", 0, 0, 0], ["Mg", "4d", 0, 0.5, 0.25], ["Sn", "2b", 0, 0, 0.5], ["Se", "8i", 0.2448, 0.2448, 0.1322]], "relaxed_in": "r²SCAN+rVV10", "starting_structure": "a calculated one from the Alexandria database"}, "values": {"band_gap_eV": 0.0, "sizes_of_the_largest_moments_within_atomic_spheres_μB": {"Sn": 0.15, "Se": 0.12}}, "ground_state": {"method": "r²SCAN+rVV10", "program": "dft", "energy_above_hull_meV_per_atom": 132, "band_gap_eV": 0.0, "band_gap_with_spin_orbit_eV": 0.0, "magnetic_order": "ferromagnetic", "kind_of_order_is_decided_in_this_method": false}, "notes_on_the_results": {"notes": ["It isn't counted as a half-metal in HSE06: the majority spin has a gap of 1.47 eV, but the Fermi level lies at or beyond its lower edge.", "The remaining notes are on the crystal's structure and ground state.", "The magnetic order is undecided, since the lowest states are too close to rank with confidence. DFT often gives a metal weak moments that the real one lacks, so this one's may not be real."]}, "run_times": {"this_property": ["HSE06 single point with band energies (8 atoms, 75 k-points, bands at 5 k-points, spin-polarised): 58 s on 16 vCPUs (AMD EPYC).", "PBEsol+U single point (8 atoms, 16 k-points, spin-polarised): 7 s on 4 vCPUs (AMD EPYC).", "HSE06 single point (8 atoms, 75 k-points, spin-polarised): 58 s on 16 vCPUs (AMD EPYC).", "Together these used 31 vCPU-minutes."]}}